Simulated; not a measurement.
{"formula": "K3In2I5", "space_group": "C2/m", "property": "relaxed structure and formation energy", "method": {"name": "r²SCAN+rVV10", "program": "our DFT code"}, "notes": ["A learned potential took the relaxation's first steps, and DFT finished it. No distortion of lower symmetry was looked for, except any that an order of spins or orbitals brings, so the crystal may be unstable against one.", "The values with spin–orbit coupling rest on a further run, with no atom moved. All the others leave it out. In our tests on six compounds, our DFT code and VASP differed by 0.01 eV per atom on average in the coupling's effect on the formation energy.", "The hull is built from a list of measured and predicted phases of these elements, in the same method. Most of those were relaxed by a learned potential and then loosely by DFT, which in a few left the potential's cell as it was.", "A label such as K1 counts that element's sites, in the structure's order.", "The formation energy is relative to bcc K, fcc In and solid I₂.", "Our list of phases has no other structure of this formula, so none was compared.", "The gap of a halide in r²SCAN+rVV10 is typically 25 to 35% too narrow, by our tests."], "values": {"formation_energy_eV_per_atom": -1.193, "energy_above_hull_meV_per_atom": 31, "cohesive_energy_eV_per_atom": 2.73, "band_gap_eV": 2.59, "gap_is_direct": false, "least_direct_gap_eV": 2.64, "density_g_per_cm3": 3.85, "volume_Å3_per_atom": 42.36, "magnetic_order": "none", "formation_energy_with_spin_orbit_eV_per_atom": -1.178, "band_gap_with_spin_orbit_eV": 2.51, "least_direct_gap_with_spin_orbit_eV": 2.56, "dimensions_of_bonding": 3, "is_polar": false, "nearest_neighbours_Å": {"In–I": 3.47, "K–I": 3.48}, "neighbours": {"K1": "6 I at 3.49 Å [KI₆ octahedron]", "K2": "6 I (1 at 3.48, 4 at 3.49 and 1 at 3.51 Å) [KI₆ octahedron]", "In": "6 I (2 at 3.47, 1 at 3.48 and 3 at 3.49 Å) [InI₆ octahedron]", "I1": "4 In at 3.47 Å and 2 K at 3.48 Å", "I2": "3 In (1 at 3.48 and 2 at 3.49 Å) and 3 K at 3.49 Å", "I3": "5 K (4 at 3.49 and 1 at 3.51 Å) and 1 In at 3.49 Å"}, "lowest_mixture_of_other_formulas": [{"formula": "KI", "space_group": "Fm-3m", "share_of_atoms": 0.6, "formation_energy_eV_per_atom": -1.693, "structure_is_from": "the Materials Project"}, {"formula": "InI", "space_group": "Cmcm", "share_of_atoms": 0.4, "formation_energy_eV_per_atom": -0.522, "structure_is_from": "the Materials Project"}], "energy_above_that_mixture_meV_per_atom": 31}, "structure": {"cell": {"a": 16.338, "b": 4.923, "c": 12.097, "beta": 119.47}, "sites": [["K", "2a", 0, 0, 0], ["K", "4i", 0.1995, 0, 0.7985], ["In", "4i", 0.4002, 0, 0.5984], ["I", "2c", 0, 0, 0.5], ["I", "4i", 0.1994, 0, 0.3007], ["I", "4i", 0.4004, 0, 0.101]], "relaxed_in": "r²SCAN+rVV10", "before_relaxation": {"source": "a calculated one from the Alexandria database", "space_group": "C2/m", "cell": {"a": 16.65, "b": 5.034, "c": 12.334, "beta": 119.37}, "sites": [["K", "2a", 0, 0, 0], ["K", "4i", 0.2, 0, 0.7979], ["In", "4i", 0.4007, 0, 0.5983], ["I", "2c", 0, 0, 0.5], ["I", "4i", 0.199, 0, 0.3026], ["I", "4i", 0.4006, 0, 0.1018]]}}, "notes_on_the_results": {"notes": ["Through its 6 I, In shares edges with 5 In, and corners with 2 In (In–I–In 180°). That count leaves out K.", "No moments survive from a start with parallel spins.", "The band gap is indirect, from the zone-boundary point k = (1, 0, 0) to the zone-boundary point k = (1, 0, −0.5). At their nearest, the two edges' k-points lie 0.30 Å⁻¹ apart. The least direct gap lies at the zone-boundary point k = (1, 0, 0). Here k is in the reciprocal axes of the conventional cell."], "on_the_method": {"known_error": "On compounds with a large volume per atom in our tests, it missed measured formation enthalpies by 0.06 eV per atom and volumes by 1.7% on average. Its competing phases and elements may have used any of our builds. Put on one zero, their energies agreed within 0.13 meV per atom in nine of ten, but about one magnetic run in fifty ended in another state."}}, "run_times": {"relaxation_and_ground_state": ["The learned potential PET-MAD, first guess at the structure, which DFT may not use (10 atoms): 14 s on 4 vCPUs (AMD EPYC).", "Our DFT code, r²SCAN+rVV10 single point, 2 runs (10 atoms, 24 k-points): 9 s and 22 s (spin-polarised) on 4 vCPUs (Intel Xeon).", "Our DFT code, r²SCAN+rVV10 relaxation, 2 runs (10 atoms): 7 s (108 k-points, 2 steps) and 22 s (24 k-points, 8 steps) on 16 vCPUs.", "Our DFT code, r²SCAN+rVV10 single point with band energies, 2 runs (10 atoms, 24 k-points): 6 s (bands at 35 k-points) and 8 s (bands at 65 k-points) on 16 vCPUs (AMD EPYC).", "Our DFT code, r²SCAN+rVV10+SOC single point with band energies (10 atoms, 24 k-points, bands at 10 k-points): 8 s on 16 vCPUs (AMD EPYC).", "Together these used 17 vCPU-minutes."]}}